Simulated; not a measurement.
{"material": "Zn0.67Mg0.33O with Y on 12.5% of the cation sites and compensating vacancies on 6.25% of the cation sites, stress-free", "wanted": "its permittivity, stiffness and piezoelectric constants", "series": ["Zn0.67Mg0.33O with 6 X on cation sites and 3 cation vacancies, in a cell of 48 formula units, stress-free: the element X changes", "Zn0.67Mg0.33O with 2n Y on cation sites and n cation vacancies, in a cell of 48 formula units, stress-free: the number n changes"], "method": "Plane-wave PAW DFT in our DFT code, at 0 K, in a neutral periodic cell of 48 formula units, Zn23Mg16Y6O48, with a smooth cutoff centred at 570 eV (510 in HSE06). Structures were searched with the learned potential PET-MAD, and relaxed on the forces of r²SCAN+rVV10. The cations are in one fixed quasi-random arrangement. Vacancies and guest anions are on the lowest sites that a search of the stress-free phase found. The cell's a and c are relaxed, and it keeps its hexagonal shape. Values in r²SCAN, PBEsol, LDA and HSE06 are each relaxed again in that functional, on its own lattice. Gaps are between the last filled and the first empty level on four k-points that include Γ, after a search for lower electronic states. Optical permittivities and Born charges are by perturbation theory, on k-points that our DFT code refines. The ions' harmonic response, the stiffness and the Berry phases are by finite differences on a shifted 2×2×2 k-mesh, and in HSE06 on those four points.", "definitions": "Permittivities are relative and at fixed strain, stiffnesses are at fixed field, and piezoelectric constants are the proper ones. All are those of one domain, with no part from moving walls, hopping defects or a change of phase. Axis 3 is c, from a cation to the anion that it bonds along c, and the tensors are averaged about it. d33f = e33/C33 and e31f = e31 − e33·C13/C33 are a clamped film's, kt² = e33²/(e33² + ε₀·ε33·C33), and the sound speed is the longitudinal one at open circuit. The effective polar frequency is that at which one vibration with all the Born charges' strength would give the ions' part of the permittivity. The shifts are means along axis 3, for a field or a strain along it, and linearity is tested only there. Coordinations are Hoppe's effective ones.", "known_errors": ["Mean errors of r²SCAN+rVV10 against measurements at room temperature, with marks that were set beforehand: undoped wurtzites' stiffness, 5% on 15 values (mark 10%); undoped wurtzites' piezoelectric constants, 17% on 6 values (mark 20%); undoped wurtzites' static permittivity, 8% on 5 values (mark 15%); d33 in wurtzite alloys other than AlScN, 57% on 4 values (mark 30%), which misses; their gain in d33, 37% on 6 changes with doping (mark 50%); wurtzites' optical permittivity, 12% on 11 values (mark 10%) and 37% on 5 changes with doping (mark 50%), which misses.", "For ZnO and its alloys alone, the sizes were off by these amounts: static permittivity +12 to +18% (2 values); constants e +9 to +43% (3 values); constants d +71 to +122% (2 values); stiffness −19 to +14% (5 values); optical permittivity +13 to +20% (7 values).", "Most alloys' measured values are films' or resonators', and laboratories differ by up to about half, so that error may not all be the method's. Strained films, GaN's piezoelectric constants and hosts other than AlN, GaN and ZnO weren't checked against measurements.", "Against denser k-meshes, in three alloys, the semilocal permittivities, stiffnesses and e33 moved by 0.2% at most, and the shears' e by under 2%.", "In 8 polar cells VASP, along our DFT code's patterns of shifts, differed on average by 12.6% in the ions' part of ε33, 1.2% in e33 and 0.3% in C33.", "In 12 nitride alloys, the standard deviation between two or three quasi-random arrangements was 0 to 8% in e33, 1 to 12% in d33f and 0 to 5% in ε33."], "doubts": ["Some of these results are doubtful; see the notes after them."], "phases": {"wurtzite": {"static_permittivity_33": {"r²SCAN+rVV10": 11.5, "r²SCAN": 11.61, "PBEsol": 12.26, "LDA": 11.53, "HSE06": 11.64}, "static_permittivity_11": {"r²SCAN+rVV10": 8.78, "r²SCAN": 8.32, "PBEsol": 8.68, "LDA": 8.65, "HSE06": 7.83}, "optical_permittivity_33": {"r²SCAN+rVV10": 3.61, "r²SCAN": 3.58, "PBEsol": 3.98, "LDA": 3.93, "HSE06": 3.33}, "optical_permittivity_11": {"r²SCAN+rVV10": 3.58, "r²SCAN": 3.55, "PBEsol": 3.92, "LDA": 3.88, "HSE06": 3.3}, "e33_C_per_m2": {"r²SCAN+rVV10": 1.58, "r²SCAN": 1.58, "PBEsol": 1.58, "LDA": 1.58, "HSE06": 1.66}, "e31_C_per_m2": {"r²SCAN+rVV10": -0.71, "r²SCAN": -0.6, "PBEsol": -0.58, "LDA": -0.68, "HSE06": -0.51}, "e15_C_per_m2": {"r²SCAN+rVV10": -0.65, "r²SCAN": -0.52, "PBEsol": -0.48, "LDA": -0.58, "HSE06": -0.43}, "d33_pm_per_V": {"r²SCAN+rVV10": 23.7, "r²SCAN": 22.2, "PBEsol": 23.4, "LDA": 22.4, "HSE06": 22.7}, "d31_pm_per_V": {"r²SCAN+rVV10": -11.2, "r²SCAN": -9.8, "PBEsol": -10.2, "LDA": -10.4, "HSE06": -9.1}, "d15_pm_per_V": {"r²SCAN+rVV10": -19.0, "r²SCAN": -13.4, "PBEsol": -13.0, "LDA": -16.6, "HSE06": -9.9}, "d33f_pm_per_V": {"r²SCAN+rVV10": 11.05, "r²SCAN": 11.07, "PBEsol": 11.55, "LDA": 10.59, "HSE06": 12.07}, "e31f_C_per_m2": {"r²SCAN+rVV10": -1.6, "r²SCAN": -1.5, "PBEsol": -1.5, "LDA": -1.57, "HSE06": -1.47}, "thickness_coupling_kt2_percent": {"r²SCAN+rVV10": 14.6, "r²SCAN": 14.5, "PBEsol": 14.4, "LDA": 14.1, "HSE06": 16.3}, "C33_GPa": {"r²SCAN+rVV10": 143, "r²SCAN": 143, "PBEsol": 137, "LDA": 149, "HSE06": 138}, "C11_GPa": {"r²SCAN+rVV10": 143, "r²SCAN": 151, "PBEsol": 147, "LDA": 149, "HSE06": 160}, "C12_GPa": {"r²SCAN+rVV10": 93, "r²SCAN": 94, "PBEsol": 92, "LDA": 96, "HSE06": 95}, "C13_GPa": {"r²SCAN+rVV10": 81, "r²SCAN": 81, "PBEsol": 79, "LDA": 84, "HSE06": 80}, "C44_GPa": {"r²SCAN+rVV10": 34, "r²SCAN": 39, "PBEsol": 37, "LDA": 35, "HSE06": 44}, "sound_speed_along_c_km_per_s": {"r²SCAN+rVV10": 6.04, "r²SCAN": 6.06, "PBEsol": 5.92, "LDA": 6.06, "HSE06": 6.04}, "gap_eV": {"r²SCAN+rVV10": 2.3, "r²SCAN": 2.28, "PBEsol": 1.71, "LDA": 1.87, "HSE06": 3.31}, "lattice_constants_A": {"r²SCAN+rVV10": [3.336, 4.99], "r²SCAN": [3.346, 5.012], "PBEsol": [3.344, 5.008], "LDA": [3.302, 4.947], "HSE06": [3.356, 5.023]}, "what_explains_them_in_r²SCAN+rVV10": {"c_over_a": 1.496, "mean_u": 0.4163, "least_and_most_buckling_of_a_column_A": [0.04, 0.54], "volume_per_cation_site_A3": 24.04, "density_g_per_cm3": 4.596, "by_element": {"Zn": {"coordination": 4.0, "bond_A": 1.97, "bader_charge_e": 1.27, "born_charge_11_33_e": [2.0, 2.02], "shift_against_O_pm_per_MV_per_cm": 0.43, "shift_against_O_pm_per_percent_of_strain": 1.57}, "Mg": {"coordination": 4.3, "bond_A": 1.994, "bader_charge_e": 1.74, "born_charge_11_33_e": [1.88, 2.04], "shift_against_O_pm_per_MV_per_cm": 0.41, "shift_against_O_pm_per_percent_of_strain": 1.45}, "Y": {"coordination": 4.4, "bond_A": 2.194, "bader_charge_e": 2.18, "born_charge_11_33_e": [3.45, 3.58], "shift_against_O_pm_per_MV_per_cm": 0.83, "shift_against_O_pm_per_percent_of_strain": 0.83}, "O": {"coordination": 3.8, "bond_A": 2.001, "bader_charge_e": -1.46, "born_charge_11_33_e": [-2.02, -2.09]}}, "largest_shear_stress_that_the_held_shape_leaves_GPa": 0.9, "vacancies'_and_guest_anions'_sites": [{"what": "cation vacancy", "bonded_sites": ["O", "O", "O", "O"], "nearest_dopant_A": 3.2, "nearest_vacancy_A": 4.6}, {"what": "cation vacancy", "bonded_sites": ["O", "O", "O", "O"], "nearest_dopant_A": 3.2, "nearest_vacancy_A": 4.6}, {"what": "cation vacancy", "bonded_sites": ["O", "O", "O", "O"], "nearest_dopant_A": 3.2, "nearest_vacancy_A": 4.6}], "effective_polar_frequency_11_33_per_cm": [374, 316], "ions'_part_of_the_permittivity_33": {"linear": 7.89, "between fields of ±1 MV/cm": 7.89}, "with_the_ions_clamped": {"e33_C_per_m2": -0.33, "C33_GPa": 255}, "ions'_part_of_e33_C_per_m2": {"linear": 1.91, "between strains of ±0.5%": 1.91}}}}, "changes": {"from": "ZnO with Mg on 33.3% of the cation sites, stress-free", "the wurtzite phase's static permittivity along c": {"r²SCAN+rVV10": 3.28, "r²SCAN": 3.29, "PBEsol": 3.24, "LDA": 3.04, "HSE06": 3.58, "methods_agree_on_the_sign": "yes"}, "the wurtzite phase's e33, in C/m²": {"r²SCAN+rVV10": 0.13, "r²SCAN": 0.19, "PBEsol": 0.2, "LDA": 0.13, "HSE06": 0.35, "methods_agree_on_the_sign": "yes"}, "the wurtzite phase's d33 with its plane clamped, in pm/V": {"r²SCAN+rVV10": 3.7, "r²SCAN": 4.03, "PBEsol": 4.29, "LDA": 3.57, "HSE06": 5.42, "methods_agree_on_the_sign": "yes"}, "the wurtzite phase's thickness coupling kt², in %": {"r²SCAN+rVV10": 1.8, "r²SCAN": 2.8, "PBEsol": 3.2, "LDA": 2.2, "HSE06": 5.4, "methods_agree_on_the_sign": "yes"}, "the wurtzite phase's C33, in GPa": {"r²SCAN+rVV10": -54, "r²SCAN": -54, "PBEsol": -53, "LDA": -57, "HSE06": -60, "methods_agree_on_the_sign": "yes"}}, "r²SCAN+rVV10_structure_of_the_wurtzite_phase": {"cell_A": [[10.007, 0.0, 0.0], [0.0, 11.555, 0.0], [0.0, 0.0, 9.98]], "fractional_positions": {"Zn": "0.0031 0.9942 0.0119; 0.1645 0.2330 0.0320; 0.9840 0.1570 0.2495; 0.9935 0.9911 0.5042; 0.0143 0.1657 0.7670; 0.1698 0.9199 0.2583; 0.0251 0.6766 0.7835; 0.1729 0.9184 0.7572; 0.3400 0.1607 0.2542; 0.4955 0.4182 0.2546; 0.5012 0.2395 0.4954; 0.4889 0.7547 0.9941; 0.5008 0.9172 0.2475; 0.4916 0.7486 0.4881; 0.5086 0.9116 0.7513; 0.8317 0.2507 0.0003; 0.6592 0.1687 0.2413; 0.6575 0.0014 0.5065; 0.8177 0.2358 0.4994; 0.6699 0.1677 0.7558; 0.8206 0.9196 0.2559; 0.6582 0.5002 0.4953; 0.8453 0.9333 0.7670", "Mg": "0.1637 0.4180 0.2311; 0.9949 0.4952 0.9970; 0.1804 0.7501 0.0015; 0.1556 0.7543 0.5141; 0.3323 0.9979 0.0015; 0.4877 0.2516 0.9953; 0.3362 0.9895 0.5059; 0.3381 0.1601 0.7537; 0.5060 0.4106 0.6941; 0.3360 0.6714 0.2541; 0.3224 0.5085 0.4709; 0.3585 0.6771 0.7341; 0.6633 0.0056 0.0004; 0.8233 0.4104 0.2655; 0.8290 0.7598 0.9782; 0.6541 0.6642 0.2124", "Y": "0.1574 0.2536 0.4887; 0.2449 0.4313 0.8315; 0.9914 0.6701 0.2490; 0.8747 0.4240 0.6990; 0.6438 0.4995 0.9500; 0.7925 0.7463 0.5518", "O": "0.9961 0.9920 0.2106; 0.1618 0.2361 0.2363; 0.9775 0.1535 0.4493; 0.1580 0.4227 0.4368; 0.0111 0.0054 0.7032; 0.1772 0.2599 0.7155; 0.9992 0.1622 0.9634; 0.1583 0.3998 0.0252; 0.9788 0.4914 0.1992; 0.1778 0.7574 0.2002; 0.9786 0.6945 0.4668; 0.1642 0.9194 0.4567; 0.0469 0.5102 0.7866; 0.1787 0.7556 0.7080; 0.0034 0.6721 0.9925; 0.1670 0.9168 0.9556; 0.3327 0.0000 0.1990; 0.4931 0.2532 0.1945; 0.3398 0.1536 0.4550; 0.4976 0.4072 0.4683; 0.3387 0.9980 0.7028; 0.5030 0.2379 0.6936; 0.3262 0.1626 0.9520; 0.4663 0.3987 0.8996; 0.3349 0.5051 0.2540; 0.4902 0.7566 0.1971; 0.3193 0.6811 0.4515; 0.5011 0.9169 0.4455; 0.3530 0.5152 0.6711; 0.5229 0.7593 0.6796; 0.3355 0.6688 0.9304; 0.4997 0.9229 0.9492; 0.6615 0.0046 0.1968; 0.8281 0.2488 0.2000; 0.6596 0.1590 0.4399; 0.8182 0.4042 0.4680; 0.6753 0.0020 0.7055; 0.8449 0.2365 0.7004; 0.6602 0.1730 0.9538; 0.8353 0.4091 0.9285; 0.6609 0.4866 0.1838; 0.8162 0.7615 0.1941; 0.6492 0.6538 0.4220; 0.8217 0.9168 0.4594; 0.6765 0.4954 0.7067; 0.8589 0.7608 0.7585; 0.6608 0.6760 0.9929; 0.8317 0.9308 0.9613"}}, "notes_on_the_results": {"doubts": ["The wurtzite phase's softest strain has a modulus of 16 GPa in r²SCAN+rVV10, 25 GPa in r²SCAN, 25 GPa in PBEsol, 21 GPa in LDA and 30 GPa in HSE06, so the constants d that involve it are uncertain."]}, "run_times": ["one phase's search with PET-MAD, and its r²SCAN+rVV10 relaxations in our DFT code, 2 runs (93 atoms): 1,009 to 2,269 s each on 8 vCPUs (AMD EPYC, Intel Xeon).", "r²SCAN+rVV10 relaxations and responses to fields and strains, for 1 phase, in our DFT code (93 atoms): 2,824 s on 16 vCPUs (AMD EPYC).", "the phases relaxed again in r²SCAN, in our DFT code, with steps from PET-MAD (93 atoms): 71 s on 8 vCPUs (Intel Xeon).", "r²SCAN relaxations and responses to fields and strains, for 1 phase, in our DFT code (93 atoms): 2,903 s on 16 vCPUs (Intel Xeon).", "the phases relaxed again in PBEsol, in our DFT code, with steps from PET-MAD (93 atoms): 75 s on 8 vCPUs (Intel Xeon).", "PBEsol relaxations and responses to fields and strains, for 1 phase, in our DFT code (93 atoms): 1,939 s on 16 vCPUs (AMD EPYC).", "the phases relaxed again in LDA, in our DFT code, with steps from PET-MAD (93 atoms): 38 s on 8 vCPUs (AMD EPYC).", "LDA relaxations and responses to fields and strains, for 1 phase, in our DFT code (93 atoms): 2,558 s on 16 vCPUs (Intel Xeon).", "HSE06 relaxations and responses to fields and strains, for 1 phase, in our DFT code (93 atoms): 13,375 s on 16 vCPUs (Intel Xeon)."]}